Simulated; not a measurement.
{"formula": "CoRh3As4", "space_group": "Pm", "property": "magnetic moments under pressure", "method": {"name": "r²SCAN, from cells of slightly less and more volume with the shape and atoms relaxed, at 0 K", "program": "dft", "known_error": "In our tests of r²SCAN on three strongly magnetic metals, the net moment's fall with pressure was within 12% of the measured one in two of them, but three times too small in YFe₂, and in 29 crystals whose d ln m/d ln V was 1 or more, another meta-GGA found no magnetic order in half, and typically differed by a factor of two in the rest."}, "notes": ["The remaining notes are on the crystal's structure and ground state.", "r²SCAN puts the magnetic metals Cr, Fe and Co too low in energy beside many of their compounds, so one that has been made can seem unstable, most of all where that element is among its competing phases.", "r²SCAN can give a metal moments that are too large, or that the real one lacks, and can choose the wrong order."], "structure": {"cell": {"a": 5.527, "b": 3.605, "c": 6.08, "beta": 89.93}, "sites": [["Co", "1a", 0, 0, 0], ["Rh", "1a", 0.5002, 0, 0.0898], ["Rh", "1b", 0.001, 0.5, 0.5998], ["Rh", "1b", 0.4989, 0.5, 0.4911], ["As", "1a", 0.2972, 0, 0.7152], ["As", "1a", 0.8098, 0, 0.3744], ["As", "1b", 0.1892, 0.5, 0.2006], ["As", "1b", 0.7094, 0.5, 0.8862]], "relaxed_in": "r²SCAN", "starting_structure": "a calculated one from the Open Quantum Materials Database"}, "values": {"log_moment_slope_with_log_volume": 2.39, "hydrostatic_bulk_modulus_GPa": 159}, "ground_state": {"method": "r²SCAN", "program": "dft", "energy_above_hull_meV_per_atom": 57, "magnetic_order": "ferromagnetic"}, "notes_on_the_results": {"notes": ["With 2% less and more volume (steps of 0.02 in ln V), and the shape and atoms relaxed, in the same magnetic order, the pressure changes by +3.35 and −3.02 GPa, which is a bulk modulus of 159 GPa. Each 1% of volume changes a by 0.28%, b by 0.33% and c by 0.39%, and the angles too.", "The integral of the spin density's size, which is 0.19 μB per atom, changes by −4.89% when squeezed and by +4.65% when stretched, so d ln m/d ln V is 2.39. The net moment changes by −0.045 and +0.037 μB per formula unit."]}, "run_times": {"this_property": ["r²SCAN relaxation in a fixed cell, 7 runs (8 atoms, 672 k-points, spin-polarised): from 55 s to 5.1 min (both of those: 5 steps) on 16 vCPUs, summing to 16 min."]}}